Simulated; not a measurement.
{"formula": "Mg8IrAg2", "space_group": "Immm", "property": "optical response and colour of a metal", "method": {"name": "r²SCAN", "program": "our DFT code", "known_error": "In our tests on 21 metals, its reflectance near 633 nm missed the measured one by 4 percentage points in the median, but by 19 to 28 in copper, TiN and AuAl₂, and in an earlier test by 38 in VN."}, "notes": ["The spectrum is that of independent particles, without local fields or spin–orbit coupling. The free electrons' damping isn't calculated, but taken as 0.1 eV. The transitions between bands are smeared by 0.1 eV, and their lifetimes, which would smooth peaks and dips, are left out.", "A reflectance is a flat surface's at normal incidence, and the colour is that of its mirror reflection in daylight. They and ε are means over polarisations. The film is free-standing and has that mean ε, and the sunlight is AM1.5G. The sphere is far smaller than the wavelength, and a value for a range is a mean over photon energy. The dip is the lowest clear local minimum from 390 to 750 nm, and its place is only rough.", "The lowest plasmon is taken as the first energy at which ε₁ rises through zero with an ε₂ under 2, or under 5 if that zero is sharp. The strongest peak of energy loss can lie far higher. Over 8 eV ε₁ often grazes zero, so the plasmon can be many eV wide, and another zero could have counted. Its energy hasn't been tested against measurement."], "structure": {"cell": {"a": 4.523, "b": 7.444, "c": 12.457}, "sites": [["Mg", "4g", 0, 0.2984, 0], ["Mg", "4i", 0, 0, 0.1387], ["Mg", "8l", 0, 0.2263, 0.3499], ["Ir", "2b", 0, 0.5, 0.5], ["Ag", "4j", 0.5, 0, 0.3062]], "relaxed_in": "r²SCAN", "starting_structure": "a calculated one from the Alexandria database"}, "values": {"unscreened_plasma_energy_of_free_electrons_eV": 5.15, "least_unscreened_plasma_energy_over_polarisations_eV": 3.95, "polarisation_of_plasmon_and_onset": "along a", "lowest_plasmon_eV": 11.57, "interband_onset_eV": null, "reflectance_percent": {"450 nm": 66, "550 nm": 59, "633 nm": 58, "650 nm": 60}, "permittivity_at_633_nm": {"ε1": -5.9, "ε2": 14}, "dip_in_reflectance": {"wavelength_nm": 580, "reflectance_percent": 55}, "interband_ε2": {"0.5 eV": 94, "0.75 eV": 65, "1 eV": 40, "1.25 eV": 26, "1.5 eV": 18, "2 eV": 14, "3 eV": 9.7, "5 eV": 2.9}, "plasmonic_quality_−ε1/ε2_at_633_nm": 0.41, "colour_CIELAB": {"L*": 81, "a*": -1, "b*": -6, "C*": 6}, "sunlight_absorbed_by_an_opaque_piece_percent": 29, "daylight_through_a_10_nm_film_percent": 24, "width_of_hyperbolic_range_eV": 0.0, "absorption_of_a_small_sphere_in_water_um2_per_um3": {"400 to 700 nm": 17, "700 to 1350 nm": 4.1}, "mean_interband_ε2_from_800_to_2500_nm": 46}, "ground_state": {"method": "r²SCAN", "program": "our DFT code", "energy_above_hull_meV_per_atom": 41, "magnetic_order": "none"}, "repeats": [{"of": "a metal's optical spectrum", "report": ["Where the record gives no value, any figure that this repeat has for it isn't a value either.", "Optical spectrum by independent particles, in VASP with r²SCAN, on the structure that r²SCAN relaxed in our DFT code, without local fields or spin–orbit coupling. It takes from our DFT code what the highest bands add to ε₁. The free electrons' damping isn't calculated, but taken as 0.1 eV. VASP smears the transitions by 0.25 eV, against 0.1 in our DFT code, so more of the lowest ones' absorption can show at 0.5 eV.", "The free electrons' plasma energy is 5.02 eV (5.9 along a, 5.3 along b and 3.6 along c). The plasmon is given for light polarised along a, where the crystal conducts best. With the other transitions, the lowest plasmon lies at 11.64 eV, where that polarisation's ε₁ rises through zero and ε₂, with the free electrons' part, is 0.68.", "The transitions between bands give a mean ε₂ of 94 at 0.5 eV, 40 at 1 eV, 16 at 2 eV, 10 at 3 eV and 3.1 at 5 eV. For light polarised along a, their ε₂ is already over 1 at 0.3 eV, the lowest energy that is looked at, so no onset is given. A clear window, in which it stays under 1 just above the plasmon, is looked for only where the plasmon lies under 5 eV.", "At 633 nm (1.96 eV) the mean ε is −6.3 + 16i, so that −ε₁/ε₂ is 0.39, and a flat surface reflects 59%, as a mean over polarisations. By axis it reflects 58% along a, 59% along b and 60% along c, a contrast of 2 points.", "It reflects 65% at 450 nm, 60% at 550 nm and 60% at 650 nm, with a dip to 58% at 602 nm. In daylight that is a lightness L* of 82, with a* = −1 (red is positive and green negative) and b* = −4 (yellow is positive and blue negative), for a chroma of 4.", "An opaque piece absorbs 30% of sunlight (AM1.5G), and a free film 10 nm thick, with its ε averaged over directions, would pass 24% of daylight.", "A sphere of it in water, far smaller than the wavelength, has a cross-section for absorption, in μm² for each μm³, of 17 from 400 to 700 nm and 4.4 from 700 to 1350 nm, as means over photon energy. It has no strong, clear peak between 0.5 and 5 eV, but rises to 179 by 5 eV. The sphere's plasmon needs ε₁ near −3.5 and a small ε₂.", "From 800 to 2500 nm the transitions between bands give a mean ε₂ of 47. Within that range their ε₂ is 94 at 0.5 eV, 69 at 0.75 eV, 40 at 1 eV, 26 at 1.25 eV and 18 at 1.5 eV.", "From 0.38 eV to 0.61 eV, ε₁ is negative for one polarisation and positive for another. But to count as hyperbolic it has to be larger in size than ε₂ in both, and no such range is 0.05 eV wide. Within that stretch it comes nearest at 0.48 eV, where ε is −118 + 108i along a, −93 + 132i along b and 9.2 + 112i along c.", "These values are from the mean of the spectra on several k-meshes, whose plasma energies are 4.8, 5.0 and 5.2 eV."]}], "notes_on_the_results": {"notes": ["The free electrons' plasma energy is 5.15 eV (6.0 along a, 5.3 along b and 4.0 along c). The plasmon is given for light polarised along a, where the crystal conducts best. With the transitions between bands, the lowest plasmon lies at 11.57 eV, where that polarisation's ε₁ rises through zero and ε₂, with the free electrons' part, is 0.69.", "Up to 8 eV, the mean ε₂ of the transitions between bands has a local peak of 19 at 2.3 eV. For light polarised along a, the ε₂ of the transitions between bands is already over 1 at 0.3 eV, the lowest energy that is looked at, so no onset is given. A clear window, in which it stays under 1 just above the plasmon, is looked for only where the plasmon lies under 5 eV.", "At 633 nm, depending on the polarisation, it reflects 57% along a, 57% along b and 60% along c, a contrast of 3 points.", "Between 0.5 and 5 eV, a small sphere of it in water absorbs with its most prominent peak at 2.00 eV, where its cross-section for each volume is 15 μm² per μm³ and ε is −5.0 + 12i for the polarisation that absorbs most. By 5 eV that cross-section has risen further, to 184. The sphere's plasmon needs ε₁ near −3.5 and a small ε₂.", "From 0.45 eV to 0.57 eV, ε₁ is negative for one polarisation and positive for another. But to count as hyperbolic it has to be larger in size than ε₂ in both, and no such range is 0.05 eV wide. Within that stretch it comes nearest at 0.51 eV, where ε is −133 + 90i along a, −97 + 129i along b and 4.3 + 116i along c."]}, "run_times": {"this_property": ["Our DFT code, r²SCAN single point with independent-particle optics (11 atoms, 300 k-points, 150-point k-mesh for the optics, 136 bands, k·p interpolation between the k-points): 65 s on 4 vCPUs (AMD EPYC)."]}}